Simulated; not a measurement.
{"formula": "BaO", "space_group": "P6_3/m", "property": "relaxed structure and formation energy", "method": {"name": "r²SCAN+rVV10", "program": "dft"}, "notes": ["A learned potential took the relaxation's first steps, and DFT finished it. No distortion of lower symmetry was looked for, except any that an order of spins or orbitals brings, so the crystal may be unstable against one.", "The hull is built from a list of measured and predicted phases of these elements, in the same method. Most of those were relaxed by a learned potential and then loosely by DFT, which in a few left the potential's cell as it was.", "The formation energy is relative to bcc Ba and O₂ molecules.", "The gap in r²SCAN+rVV10 is typically 20 to 30% too narrow, by our tests."], "structure": {"cell": {"a": 9.959, "c": 4.404}, "sites": [["Ba", "6h", 0.0792, 0.4036, 0.25], ["O", "6h", 0.0738, 0.6576, 0.25]], "relaxed_in": "r²SCAN+rVV10", "before_relaxation": {"source": "a calculated one from the Alexandria database", "space_group": "P6_3/m", "cell": {"a": 10.147, "c": 4.456}, "sites": [["Ba", "6h", 0.0792, 0.405, 0.25], ["O", "6h", 0.0747, 0.6593, 0.25]]}}, "values": {"formation_energy_eV_per_atom": -2.62, "energy_above_hull_meV_per_atom": 211, "cohesive_energy_eV_per_atom": 5.16, "band_gap_eV": 1.32, "gap_is_direct": false, "least_direct_gap_eV": 1.5, "density_g_per_cm3": 4.04, "volume_Å3_per_atom": 31.52, "magnetic_order": "none", "dimensions_of_bonding": 3, "is_polar": false, "nearest_neighbours_Å": {"Ba–O": 2.56}, "neighbours": {"Ba": "4 O (2 at 2.56 and 2 at 2.57 Å) [BaO₄, with angles of 86, 118 and 119°]", "O": "4 Ba (2 at 2.56 and 2 at 2.57 Å)"}, "shortest_distances_of_other_pairs_Å": {"Ba–Ba": 3.75}, "lowest_mixture_of_other_formulas": [{"formula": "Ba4O3", "space_group": "R-3m", "share_of_atoms": 0.7, "formation_energy_eV_per_atom": -2.382, "structure_is_from": "Alexandria"}, {"formula": "BaO2", "space_group": "I4/mmm", "share_of_atoms": 0.3, "formation_energy_eV_per_atom": -2.167, "structure_is_from": "the Materials Project"}], "energy_above_that_mixture_meV_per_atom": -302}, "measured": ["Measured on BaO (rocksalt, Fm-3m): band gap 4.0 eV.", "Measured on BaO (Fm-3m): band gap 4.2 eV (single crystal).", "Measured on BaO (Fm-3m): band gap 3.8 eV.", "Measured on BaO (Fm-3m): cohesive energy 983 kJ/mol, or 5.09 eV per atom (298 K, standard enthalpy of atomisation).", "Measured on BaO (Fm-3m): cohesive energy 5.1 eV per atom (six-coordinate structure).", "Measured on BaO (Fm-3m): cohesive energy 5.09 eV per atom (298 K, standard enthalpy of atomisation).", "Measured on BaO (Fm-3m): density 5.992 g/cm³.", "Measured on BaO (halite, Fm-3m): density 6.09 g/cm³ (calculated from molar volume).", "Measured on BaO (cubic, Fm-3m): density 5.992 g/cm³ (single crystal, 298 K).", "Measured on BaO (Fm-3m): formation enthalpy -553.5 kJ/mol.", "Measured on BaO (Fm-3m): formation enthalpy -548 kJ/mol (quoted experimental value).", "Measured on BaO (NaCl type, Fm-3m): formation enthalpy -553.5 kJ/mol, or -2.868 eV/atom (298 K).", "Measured on BaO (NaCl type, Fm-3m): smallest direct gap 3.98 eV (single crystal, 2 K, direct gap at X point)."], "notes_on_the_results": {"notes": ["Through its 4 O, Ba shares edges with 2 Ba, and corners with 8 Ba (Ba–O–Ba 114 to 121°).", "The crystal lies 211 meV per atom above another structure of this formula, a measured one (COD 9008599) in space group Fm-3m. That structure has a formation energy of −2.831 eV per atom and 21.0 Å³ per atom, and is listed with 2 atoms in its primitive cell. On its own mesh of k-points, that structure's gap is 2.3 eV in r²SCAN+rVV10.", "No moments survive from a start with parallel spins.", "The band gap is indirect, from a point near k = (0, 0, 0.36) to Γ. The least direct gap lies at Γ. Here k is in the reciprocal axes of the conventional cell."], "on_the_method": {"known_error": "On compounds with a large volume per atom in our tests, it missed measured formation enthalpies by 0.06 eV per atom and volumes by 1.7% on average. Its competing phases and elements may have used any of our builds. Put on one zero, their energies agreed within 0.13 meV per atom in nine of ten, but about one magnetic run in fifty ended in another state."}}, "run_times": {"relaxation_and_ground_state": ["The learned potential PET-MAD, first guess at the structure, which DFT may not use (12 atoms): 18 s on 4 vCPUs (AMD EPYC).", "r²SCAN+rVV10 single point, 2 runs (12 atoms): 13 s (45 k-points, spin-polarised) and 13 s (144 k-points) on 4 vCPUs (AMD EPYC).", "r²SCAN+rVV10 relaxation (12 atoms, 45 k-points, 6 steps): 7 s on 16 vCPUs (AMD EPYC).", "r²SCAN+rVV10 single point with band energies (12 atoms, 45 k-points, bands at 59 k-points): 11 s on 16 vCPUs (AMD EPYC).", "r²SCAN+rVV10 single point with band energies (12 atoms, 45 k-points, bands at 9 k-points): 9 s on 4 vCPUs (AMD EPYC).", "Together these used 8.3 vCPU-minutes."]}}